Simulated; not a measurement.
{"formula": "Ba2InZrO6", "space_group": "Fm-3m", "property": "electric field gradients and quadrupole couplings", "method": {"name": "r²SCAN", "program": "dft", "known_error": "In our tests on 74 crystals, none a known magnet or with a U, 83 quadrupole couplings lay typically 10% from the measured ones, but small ones can be far off, and in four salts with nearly degenerate d orbitals Fe's Mössbauer splittings were mostly 1.6 to 3 times too large."}, "notes": ["The gradients are for atoms at rest. Vzz is the tensor's principal value of largest size. A coupling is the size of eQVzz/h, for the isotope's tabulated quadrupole moment Q (Stone, IAEA, INDC(NDS)-0833, 2021).", "Spin–orbit coupling is left out, which can move the gradients at and beside In. In our tests it moved some heavy elements' by next to nothing, and Bi's in Bi₂Se₃ by over half.", "The gradients are those of the magnetic state, whose order, uneven filling of the orbitals or slight distortion can give a site a gradient or an asymmetry that the structure's symmetry forbids. Where it makes a site's atoms differ, the largest is given. An NQR line leaves out the hyperfine field of that order, which would split it.", "The remaining notes are on the crystal's structure and ground state.", "r²SCAN can give a metal moments that are too large, or that the real one lacks, and can choose the wrong order."], "caution": "The crystal's structure or ground state is in some doubt; see the notes after the results.", "values": {"sites": {"Ba": {"Vzz_1e21_V_per_m2": 0.0}, "In": {"Vzz_1e21_V_per_m2": 0.0}, "Zr": {"Vzz_1e21_V_per_m2": 0.0}, "O": {"Vzz_1e21_V_per_m2": 2.33, "asymmetry": 0.0, "Vzz_axis": "along ⟨100⟩ (along its bonds to In and Zr)", "isotope": "17O", "quadrupole_coupling_size_MHz": 1.44, "highest_NQR_line_MHz": 0.432}}}, "structure": {"cell": {"a": 8.451}, "sites": [["Ba", "8c", 0.25, 0.25, 0.25], ["In", "4a", 0, 0, 0], ["Zr", "4b", 0.5, 0.5, 0.5], ["O", "24e", 0.2538, 0, 0]], "relaxed_in": "r²SCAN", "starting_structure": "a calculated one from the Materials Project"}, "ground_state": {"method": "r²SCAN", "program": "dft", "energy_above_hull_meV_per_atom": 67, "magnetic_order": "ferromagnetic"}, "notes_on_the_results": {"notes": ["Among the atoms of O, Vzz lies along 3 different directions.", "By Löwdin's projections, O's p orbital along the axis of Vzz holds 1.60 electrons, and the two across it 1.68 each on average. These counts move charge from anions to cations, so they compare only between sites with like neighbours, and to about 0.03 electron. In our tests an imbalance of under 0.2 electron followed the gradient poorly.", "The remaining notes are on the crystal's structure and ground state.", "The crystal's carriers and moments are those of holes in its anions' p bands. A functional without exact exchange spreads such holes too far, and so can a hybrid on the same symmetric structure. A real crystal would probably trap them, on single anions or in bonds between two, and not be a magnetic metal."]}, "run_times": {"this_property": ["r²SCAN single point with electric field gradients, 2 runs (10 atoms, spin-polarised): 19 s (11×11×11 k-mesh) and 28 s (14×14×14 k-mesh) on 16 vCPUs (AMD EPYC).", "r²SCAN single point (10 atoms, 9×9×9 k-mesh, spin-polarised): 31 s on 4 vCPUs (AMD EPYC).", "Together these used 15 vCPU-minutes."]}}